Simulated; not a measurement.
{"formula": "Pt9Cu3B5", "space_group": "P-62m", "property": "plasma frequency and Fermi velocity", "method": {"name": "r²SCAN", "program": "The DFT code and BoltzTraP2 26.3.1", "known_error": "In our tests on 28 metals, its plasma frequencies missed the measured ones by 13% in the median and were mostly too high, most of all in the magnets Fe and FeSn, at 1.7 and 2.6 times the measured."}, "notes": ["BoltzTraP2 interpolated the bands from 224 irreducible k-points. The sums over the Fermi surface are at 300 K, without spin–orbit coupling. The plasma frequency is Drude's, unscreened. All electrons are taken to have one mean free path λ, which isn't calculated. Correlations that make electrons heavier are left out."], "values": {"plasma_frequency_eV": 3.05, "rms_fermi_velocity_1e5_m_per_s": 4.75, "resistivity_times_mean_free_path_1e-16_ohm_m2": 26.6, "lowest_plasma_frequency_eV": 1.99, "highest_plasma_frequency_eV": 4.48, "resistivity_times_mean_free_path_along_best_axis_1e-16_ohm_m2": 12.1, "resistivity_times_mean_free_path_along_worst_axis_1e-16_ohm_m2": 66.8}, "structure": {"cell": {"a": 9.046, "c": 2.95}, "sites": [["Pt", "3f", 0.1769, 0, 0], ["Pt", "6k", 0.1955, 0.7338, 0.5], ["Cu", "3f", 0.4574, 0, 0], ["B", "2c", "1/3", "2/3", 0], ["B", "3g", 0.811, 0, 0.5]], "relaxed_in": "r²SCAN", "starting_structure": "a calculated one from the Materials Project"}, "ground_state": {"method": "r²SCAN", "program": "dft", "energy_above_hull_meV_per_atom": 10, "magnetic_order": "none"}, "notes_on_the_results": {"notes": ["The plasma frequency is 1.99 eV in the ab plane and 4.48 along c, with a root mean square of 3.05. On their own k-mesh, these sums have 0.19 states per eV and atom at the Fermi level.", "The resistivity times λ is 66.8 × 10⁻¹⁶ Ω m² in the ab plane and 12.1 along c, with a harmonic mean of 26.6."]}, "run_times": {"this_property": ["r²SCAN single point with band energies, 5 runs (17 atoms, 325 k-points): from 16 s (bands at 45 k-points) to 40 s (bands at 320 k-points) on 16 vCPUs (AMD EPYC), summing to 2.5 min.", "BoltzTraP2, band interpolation and Boltzmann transport, 3 runs (17 atoms, 7 bands): from 7 s (45 irreducible k-points) to 7 s (224 irreducible k-points) on 4 vCPUs (AMD EPYC), summing to 21 s.", "Together these used 42 vCPU-minutes."]}}